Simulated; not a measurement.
{"formula": "PaRhSbH", "space_group": "P3m1", "property": "relaxed structure and formation energy", "method": {"name": "r²SCAN", "program": "dft", "known_error": "On compounds of Pa to Cm in our tests, with or without rVV10, it missed over 50 measured formation enthalpies by 0.07 to 0.08 eV per atom and 147 volumes by 2.2% on average. Its competing phases and elements may have used any of our builds. Put on one zero, their energies agreed within 0.13 meV per atom in nine of ten, but about one magnetic run in fifty ended in another state."}, "notes": ["The values with spin–orbit coupling rest on a further run, with no atom moved. All the others leave it out. With Pa to Cm we haven't tested the coupling's effect on the formation energy against measurement, and it can differ much between functionals and between programs.", "The hull is built from a list of measured and predicted phases of these elements, in the same method. Most of those were relaxed by a learned potential and then loosely by DFT, which in a few left the potential's cell as it was.", "In our tests the cohesive energies of 22 transition metals missed by 0.4 eV per atom on average, and a compound carries its elements' errors in proportion.", "In our tests the cohesive energies of Th to Cm missed by up to 1 eV per atom.", "The formation energy leaves out zero-point energy, which matters with so much hydrogen.", "Our list of phases has no other structure of this formula, so none was compared.", "Few compounds of Pa have been made, so a missing competing phase is likelier than usual.", "Protactinium has no stable isotope, so this crystal is radioactive.", "Its two gaps alone don't show whether spin–orbit coupling has inverted the bands.", "With spin–orbit coupling a gap in r²SCAN is usually too narrow, unless the bands are inverted, so it needn't be nearer the real one than the gap without."], "caution": "Some of these results are doubtful; see the notes after them.", "values": {"formation_energy_eV_per_atom": -0.742, "energy_above_hull_meV_per_atom": 5, "cohesive_energy_eV_per_atom": 4.92, "band_gap_eV": 0.28, "gap_is_direct": false, "least_direct_gap_eV": 0.47, "density_g_per_cm3": 10.95, "volume_Å3_per_atom": 17.32, "magnetic_order": "none", "formation_energy_with_spin_orbit_eV_per_atom": -0.755, "band_gap_with_spin_orbit_eV": 0.13, "least_direct_gap_with_spin_orbit_eV": 0.28, "dimensions_of_bonding": 3, "is_polar": true, "nearest_neighbours_Å": {"Rh–H": 1.67, "Pa–H": 2.53, "Rh–Sb": 2.63}, "neighbours": {"Pa": "3 H at 2.53 Å, 3 Rh at 2.92 Å and 6 Sb (3 at 3.19 and 3 at 3.38 Å)", "Rh": "1 H at 1.67 Å, 3 Sb at 2.63 Å and 3 Pa at 2.92 Å", "Sb": "3 Rh at 2.63 Å and 6 Pa (3 at 3.19 and 3 at 3.38 Å)", "H": "1 Rh at 1.67 Å and 3 Pa at 2.53 Å"}, "lowest_mixture_of_other_formulas": [{"formula": "Pa3Rh3Sb4", "space_group": "I-43d", "share_of_atoms": 0.625, "formation_energy_eV_per_atom": -0.943, "structure_is_by_analogy": true}, {"formula": "Pa4H15", "space_group": "I-43d", "share_of_atoms": 0.198, "formation_energy_eV_per_atom": -0.402, "structure_is_by_analogy": true}, {"formula": "Pa2Rh6H", "space_group": "Fm-3m", "share_of_atoms": 0.094, "formation_energy_eV_per_atom": -0.835, "structure_is_from": "Alexandria"}, {"formula": "H2", "share_of_atoms": 0.083}], "energy_above_that_mixture_meV_per_atom": 5}, "structure": {"cell": {"a": 4.363, "c": 4.201}, "sites": [["Pa", "1a", 0, 0, 0], ["Rh", "1b", "1/3", "2/3", 0.3538], ["Sb", "1c", "2/3", "1/3", 0.5351], ["H", "1b", "1/3", "2/3", 0.9555]], "relaxed_in": "r²SCAN", "before_relaxation": {"source": "a calculated one from the Alexandria database", "space_group": "P3m1", "cell": {"a": 4.394, "c": 4.147}, "sites": [["Pa", "1a", 0, 0, 0], ["Rh", "1b", "1/3", "2/3", 0.3619], ["Sb", "1c", "2/3", "1/3", 0.5333], ["H", "1b", "1/3", "2/3", 0.9489]]}}, "notes_on_the_results": {"notes": ["DFT reaches this structure both by itself and after a learned potential has taken the relaxation's first steps. No distortion of lower symmetry was looked for, except any that an order of spins or orbitals brings, so the crystal may be unstable against one.", "With a gap as narrow as this crystal's, r²SCAN can put the wrong valley lowest, as it does in Ge.", "Through its 3 H, Pa shares corners with 6 Pa (Pa–H–Pa 119°). That count leaves out Rh and Sb.", "The formation energy is relative to tetragonal Pa, fcc Rh, rhombohedral Sb and H₂ molecules.", "No lower state came from starting with parallel or opposed spins.", "The band gap is indirect, from M to a point near k = (0.13, 0.11, 0.02). The least direct gap lies at a point near k = (0.23, 0, 0.13). Here k is in the reciprocal axes of the conventional cell.", "In r²SCAN, a gap as narrow as this crystal's is often half the real one, or less."]}, "run_times": {"relaxation_and_ground_state": ["The learned potential PET-MAD, first guess at the structure, which DFT may not use (4 atoms): 21 s on 4 vCPUs (AMD EPYC).", "r²SCAN single point, 13 runs: from 3 s (4 atoms, 135 k-points, spin-polarised) to 8 s (8 atoms, 90 k-points, spin-polarised, light settings) on 4 vCPUs (AMD EPYC), summing to 57 s.", "r²SCAN relaxation, 3 runs (4 atoms): from 4 s (336 k-points, 2 steps) to 6 s (336 k-points, 7 steps) on 4 vCPUs (AMD EPYC), summing to 14 s.", "r²SCAN single point with band energies, 4 runs (4 atoms, 384 k-points): from 4 s (bands at 33 k-points) to 7 s (bands at 220 k-points) on 4 vCPUs (AMD EPYC), summing to 22 s.", "r²SCAN+SOC single point with band energies, 2 runs (4 atoms, 180 k-points): 5 s (bands at 12 k-points) and 7 s (with a search for the band edges over many further k-points) on 4 vCPUs (AMD EPYC).", "Together these used 8.4 vCPU-minutes."]}}